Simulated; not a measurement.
{"formula": "Y2CuB4O10", "space_group": "P2_1/c", "property": "refractive index and optical absorption", "method": {"name": "r²SCAN by independent particles, moved to HSE06's gap, without excitons, local fields, phonons or spin–orbit coupling", "program": "dft", "known_error": "We have no test on magnets, and in our tests on 54 other crystals with direct gaps over 1.2 eV, it missed the refractive index measured below the gap by 3% on average."}, "notes": ["The onsets share the error of HSE06's gap. In our tests on nine magnetic oxides of copper, HSE06's gap was always wider than the measured one, by 1.4 eV on average.", "Coordinates of k are in the reciprocal axes of the conventional cell.", "The remaining notes are on the crystal's structure and ground state.", "r²SCAN can choose the wrong magnetic order, or give one to a crystal that really has none."], "caution": "Some of these results are doubtful; see the notes after them.", "structure": {"cell": {"a": 4.567, "b": 7.258, "c": 9.321, "beta": 90.58}, "sites": [["Y", "4e", 0.0035, 0.1042, 0.6659], ["Cu", "2a", 0, 0, 0], ["B", "4e", 0.4615, 0.7336, 0.082], ["B", "4e", 0.4711, 0.0987, 0.1603], ["O", "4e", 0.2155, 0.5894, 0.3365], ["O", "4e", 0.2315, 0.6125, 0.0432], ["O", "4e", 0.3224, 0.5864, 0.6374], ["O", "4e", 0.3432, 0.1675, 0.2982], ["O", "4e", 0.3563, 0.2203, 0.0447]], "relaxed_in": "r²SCAN", "starting_structure": "a guess, made by putting other elements into another crystal's structure, and relaxing or resizing it with learned potentials"}, "values": {"refractive_index_at_long_wavelengths": 1.8, "electronic_permittivity": 3.23, "refractive_index_at_589_nm": 1.82, "refractive_index_at_589_nm_by_polarisation": {"along b": 1.78, "at 14° from a": 1.83, "at 13° from c": 1.84}, "birefringence_at_long_wavelengths": 0.051, "birefringence_at_589_nm": 0.057, "abbe_number": 59, "onset_of_direct_absorption_at_1_per_μm_eV": 3.96, "onset_above_band_gap_eV": 0.13, "onset_of_direct_absorption_at_10_per_μm_eV": 5.02, "direct_absorption_at_589_nm_per_μm": 0, "efficiency_of_an_ideal_solar_cell_0.5_μm_thick_by_direct_absorption_percent": 0.0}, "ground_state": {"method": "r²SCAN", "program": "dft", "energy_above_hull_meV_per_atom": 3, "magnetic_order": "ferromagnetic", "kind_of_order_is_decided_in_this_method": false}, "notes_on_the_results": {"notes": ["Every transition is moved up by 2.51 eV, which makes the least direct gap 3.94 eV, as in HSE06. The band gap in HSE06 is 3.84 eV, and without phonons nothing is absorbed between the two.", "The transition across r²SCAN's least direct gap, at the zone-boundary point k = (0.5, 0, 0), is forbidden or nearly so: its Kane energy 2|p|²/m is under 0.01 eV. No transition at that point up to 3.0 eV higher has a mean Kane energy of 1 eV.", "Some polarisation reaches 1 per μm at 3.95 eV, and each has done so by 4.03 eV. But they don't all reach it at once until 4.93 eV.", "Up to 11 eV, the mean ε₂, smoothed, has peaks of 0.63 at 5.1 eV and 1.1 at 6.2 eV.", "The shift exceeds the gap that it corrects, so the strength of the absorption near the edge is uncertain. Where that absorption is strong, the index is uncertain too, even at long wavelengths. In a magnet one shift for all transitions is crude, and those within an ion's own shell, which colour many such crystals, are missing.", "The remaining notes are on the crystal's structure and ground state.", "The magnetic order is undecided, since the lowest states are too close to rank with confidence.", "Without a U, the gap in r²SCAN of a compound with moments on an open d shell can be several times too narrow."]}, "run_times": {"this_property": ["HSE06 single point with band energies (34 atoms, 30 k-points, bands at 7 k-points, spin-polarised): 1.7 min on 16 vCPUs (AMD EPYC).", "r²SCAN single point with independent-particle optics, 2 runs (34 atoms, 120 k-points, spin-polarised): 69 s (1 k-point for the optics, 61 empty bands) and 24 min (99 empty bands) on 16 vCPUs (AMD EPYC).", "Together these used 7.0 vCPU-hours."]}}